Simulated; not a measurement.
{"formula": "NaTlCrO4", "space_group": "P2_1/m", "property": "relaxed structure and formation energy", "method": {"name": "r²SCAN", "program": "our DFT code", "known_error": "On oxides and halides in our tests, it missed measured formation enthalpies by 0.07 eV per atom and volumes by 1% on average. Its competing phases and elements may have used any of our builds. Put on one zero, their energies agreed within 0.13 meV per atom in nine of ten, but about one magnetic run in fifty ended in another state."}, "notes": ["A learned potential took the relaxation's first steps, and DFT finished it. No distortion of lower symmetry was looked for, except any that an order of spins or orbitals brings, so the crystal may be unstable against one.", "The values with spin–orbit coupling rest on a further run, with no atom moved. All the others leave it out. In our tests on six compounds, our DFT code and VASP differed by 0.01 eV per atom on average in the coupling's effect on the formation energy.", "The hull is built from a list of measured and predicted phases of these elements, in the same method. Most of those were relaxed by a learned potential and then loosely by DFT, which in a few left the potential's cell as it was.", "In our tests the cohesive energies of 22 transition metals missed by 0.4 eV per atom on average, and a compound carries its elements' errors in proportion.", "Without spin–orbit coupling, which lowers free atoms of Tl, Pb, Bi and Po, the cohesive energy is too high.", "A label such as O1 counts that element's sites, in the structure's order.", "Our list of phases has no other structure of this formula, so none was compared.", "In a chromate or an alkali metal's vanadate, the gap in r²SCAN can be too wide, as four were by 15 to 23% in our tests."], "structure": {"cell": {"a": 5.9, "b": 5.778, "c": 7.219, "beta": 106.18}, "sites": [["Na", "2e", 0.2104, 0.25, 0.0603], ["Tl", "2e", 0.2829, 0.25, 0.5822], ["Cr", "2e", 0.7445, 0.25, 0.1557], ["O", "2e", 0.5802, 0.25, 0.3063], ["O", "2e", 0.5739, 0.25, 0.9345], ["O", "4f", 0.0829, 0.5204, 0.8066]], "relaxed_in": "r²SCAN", "before_relaxation": {"source": "a calculated one from the Alexandria database", "space_group": "P2_1/m", "cell": {"a": 5.976, "b": 6.012, "c": 7.227, "beta": 106}, "sites": [["Na", "2e", 0.2021, 0.25, 0.05], ["Tl", "2e", 0.283, 0.25, 0.5807], ["Cr", "2e", 0.7395, 0.25, 0.1603], ["O", "2e", 0.5677, 0.25, 0.3074], ["O", "2e", 0.5751, 0.25, 0.935], ["O", "4f", 0.0866, 0.5252, 0.7997]]}}, "values": {"formation_energy_eV_per_atom": -1.775, "energy_above_hull_meV_per_atom": 28, "cohesive_energy_eV_per_atom": 4.35, "band_gap_eV": 2.91, "gap_is_direct": false, "least_direct_gap_eV": 3.08, "density_g_per_cm3": 4.82, "volume_Å3_per_atom": 16.88, "magnetic_order": "none", "formation_energy_with_spin_orbit_eV_per_atom": -1.748, "band_gap_with_spin_orbit_eV": 2.88, "least_direct_gap_with_spin_orbit_eV": 3.06, "dimensions_of_bonding": 3, "is_polar": false, "nearest_neighbours_Å": {"Cr–O": 1.63, "Na–O": 2.37, "Tl–O": 2.64}, "neighbours": {"Na": "8 O (6 at 2.37 to 2.57 and 2 at 3.15 Å) and 2 Cr at 3.01 and 3.03 Å [1 more O at 3.61 Å]", "Tl": "6 O at 2.64 to 3.05 Å [2 more O at 3.30 Å]", "Cr": "4 O (1 at 1.63 and 3 at 1.65 Å) [CrO₄ tetrahedron]", "O1": "1 Cr at 1.65 Å, 1 Na at 2.40 Å and 3 Tl (1 at 3.00 and 2 at 3.05 Å)", "O2": "1 Cr at 1.63 Å, 3 Na (1 at 2.55 and 2 at 3.15 Å) and 1 Tl at 2.64 Å", "O3": "1 Cr at 1.65 Å, 2 Na at 2.37 and 2.57 Å and 1 Tl at 2.74 Å"}, "shortest_distances_of_other_pairs_Å": {"Tl–Cr": 3.48, "Na–Tl": 3.59, "Na–Na": 3.75}, "lowest_mixture_of_other_formulas": [{"formula": "Na2CrO4", "space_group": "Cmcm", "share_of_atoms": 0.5, "formation_energy_eV_per_atom": -2.063, "structure_is_from": "the Materials Project"}, {"formula": "Tl2CrO4", "space_group": "C2/m", "share_of_atoms": 0.5, "formation_energy_eV_per_atom": -1.543, "structure_is_from": "the Materials Project"}], "energy_above_that_mixture_meV_per_atom": 28}, "notes_on_the_results": {"notes": ["Through its 8 O, Na shares a face with 1 Tl, edges with 4 Na, 2 Tl and 4 Cr, and corners with 2 Na and 3 Tl. Through its 6 O, Tl shares a face with 1 Na, edges with 2 Na, 2 Tl and 2 Cr, and corners with 3 Na, 2 Tl (Tl–O–Tl 143°) and 2 Cr. Through its 4 O, Cr shares edges with 4 Na and 2 Tl, and corners with 2 Tl.", "The formation energy is relative to bcc Na, hcp Tl, antiferromagnetic bcc Cr and O₂ molecules.", "No moments survive from a start with parallel spins.", "The band gap is indirect, from the zone-boundary point k = (0.5, 0, −0.5) to the zone-boundary point k = (0, 0, 0.5). The least direct gap lies at the zone-boundary point k = (0.5, 0, −0.5). Here k is in the reciprocal axes of the conventional cell."]}, "run_times": {"relaxation_and_ground_state": ["The learned potential PET-OMat, first guess at the structure, which DFT may not use (14 atoms): 10 s on 4 vCPUs (Intel Xeon).", "Our DFT code, r²SCAN single point, 2 runs (14 atoms): 9 s (24 k-points) and 19 s (40 k-points, spin-polarised) on 4 vCPUs (Intel Xeon).", "Our DFT code, r²SCAN relaxation, 2 runs (14 atoms): 5 s (160 k-points, 2 steps) and 12 s (40 k-points, 8 steps) on 16 vCPUs.", "Our DFT code, r²SCAN single point with band energies (14 atoms, 40 k-points, bands at 114 k-points): 10 s on 16 vCPUs (Intel Xeon).", "Our DFT code, r²SCAN single point with band energies, 2 runs (14 atoms, 40 k-points): 11 s (bands at 17 k-points) and 14 s (bands at 38 k-points) on 4 vCPUs (Intel Xeon).", "Our DFT code, r²SCAN+SOC single point with band energies (14 atoms, 24 k-points, bands at 15 k-points): 12 s on 16 vCPUs (Intel Xeon).", "Together these used 15 vCPU-minutes."]}}